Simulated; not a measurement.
{"formula": "Ba3PS", "space_group": "P2_1/m", "property": "magnetic ground state among collinear orders", "method": {"name": "r²SCAN+rVV10", "program": "dft", "known_error": "On insulators without a U in our tests, it told rightly whether a magnet has a net moment or is an antiferromagnet in 124 of 135, missed measured ordered moments by 0.4 μB on average, and gave an order to 9 of 22 that really have none. Its competing phases and elements may have used any of our builds. Put on one zero, their energies agreed within 0.13 meV per atom in nine of ten, but about one magnetic run in fifty ended in another state."}, "notes": ["The moments are spins alone, and a site's is that within a sphere whose radius is about 0.4 of its atom's shortest bond.", "A label such as Ba2 counts that element's sites, in the structure's order."], "caution": "Some of these results are doubtful; see the notes after them.", "structure": {"cell": {"a": 7.764, "b": 4.53, "c": 11.824, "beta": 102.23}, "sites": [["Ba", "2e", 0.0162, 0.25, 0.3371], ["Ba", "2e", 0.2694, 0.25, 0.9914], ["Ba", "2e", 0.4566, 0.25, 0.6602], ["P", "2e", 0.6376, 0.25, 0.1706], ["S", "2e", 0.7655, 0.25, 0.517]], "relaxed_in": "r²SCAN+rVV10", "starting_structure": "a calculated one from the Alexandria database"}, "values": {"magnetic_order": "antiferromagnetic", "kind_of_order_is_decided_in_this_method": true, "net_moment_μB_per_formula_unit": 0.0, "site_moments_μB": {"Ba2": [0.02, -0.02], "Ba3": [0.02, -0.02], "P": [0.01, -0.01], "S": [0.01, -0.01]}, "list_of_orders": [{"order": "the ground state's order (spins opposed in half of the Ba2–Ba2 pairs at 4.21 Å)", "energy_meV_per_magnetic_atom": -13.3}, {"order": "an opposed order", "energy_meV_per_magnetic_atom": -13.1}, {"order": "spins opposed in half of the Ba3–S pairs at 3.31 Å, half of the Ba2–Ba2 pairs at 4.21 Å and all of the Ba2–S pairs at 6.57 Å", "energy_meV_per_magnetic_atom": -13.0}, {"order": "parallel spins", "energy_meV_per_magnetic_atom": 0}]}, "ground_state": {"method": "r²SCAN+rVV10", "program": "dft", "energy_above_hull_meV_per_atom": 84}, "notes_on_the_results": {"notes": ["By their coarse meshes of k-points, the list's energies can be several meV off.", "Spins are opposed in half of the Ba2–Ba2 pairs at 4.20 Å and in all of the Ba2–Ba3 pairs at 4.46 Å. Each spin is spread over several atoms or lies between them. The spin density's absolute value adds up to 0.78 μB per formula unit, and the moments within atomic spheres, without their signs, to 0.05. The state that counts as parallel spins has a net moment of 0.99 μB per formula unit.", "This is the lowest state found from 23 collinear starts. The list's distances and energies, per magnetic atom, are from rougher runs with fewer k-points, on the structure relaxed from parallel spins. With the two compared states relaxed and with the full k-points, this state lies 14.9 meV per magnetic atom below parallel spins. Most of the moment lies outside the spheres of the atoms that count as magnetic, so these energies aren't couplings between those atoms' spins. The list leaves out the starts that lost their opposed spins, or that were compared only on other k-points, and some higher states. In the list, the state at 0 is a metal. The atoms that count as magnetic here are 2/3 of the Ba.", "In its magnetic order, a distortion strains the crystal by up to 0.2%, which is averaged out in the structure that is given."]}}